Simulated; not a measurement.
{"formula": "FeRh2Ir8", "space_group": "C2/m", "property": "band gap", "method": {"name": "HSE06, without phonons or spin–orbit coupling", "program": "dft", "known_error": "In our tests HSE06 closed several narrow gaps, of up to 0.3 eV, and an optical one of 0.75 eV. A zero can also be false where the real crystal has a lower symmetry."}, "notes": ["The remaining notes are on the crystal's structure and ground state.", "r²SCAN puts the magnetic metals Cr, Fe and Co too low in energy beside many of their compounds, so one that has been made can seem unstable, most of all where that element is among its competing phases.", "r²SCAN can give a metal moments that are too large, or that the real one lacks, and can choose the wrong order."], "values": {"band_gap_eV": 0.0}, "structure": {"cell": {"a": 13.775, "b": 3.823, "c": 6.041, "beta": 105.24}, "sites": [["Fe", "2a", 0, 0, 0], ["Rh", "4i", 0.2726, 0, 0.3614], ["Ir", "4i", 0.0903, 0, 0.4542], ["Ir", "4i", 0.1806, 0, 0.9081], ["Ir", "4i", 0.3641, 0, 0.8192], ["Ir", "4i", 0.4557, 0, 0.2701]], "relaxed_in": "r²SCAN", "starting_structure": "a calculated one from the Alexandria database"}, "ground_state": {"method": "r²SCAN", "program": "dft", "energy_above_hull_meV_per_atom": 19, "band_gap_eV": 0.0, "band_gap_with_spin_orbit_eV": 0.0, "magnetic_order": "antiferromagnetic"}, "run_times": {"this_property": ["HSE06 single point with band energies (22 atoms, 54 k-points, bands at 15 k-points, spin-polarised): 2.4 min on 32 vCPUs (AMD EPYC).", "HSE06 single point (22 atoms, 54 k-points, spin-polarised): 2.4 min on 16 vCPUs (AMD EPYC).", "Together these used 1.9 vCPU-hours."]}}